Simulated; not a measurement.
{"series": "W on B's site in different crystals, at a charge of +1, as a scatterer of heat", "what_changes": "the host, in order of its own conductivity", "about": "These values are gathered from the members' own records, and the series may have further members that aren't given here. A pair of members is compared in the methods that have both. The methods disagree on it if two put it in opposite orders, each by more than any stated margin, and it's otherwise too close to tell if one is within that margin. Signs are counted likewise. A percentage is null where the mean size is within the margin. Agreement between methods doesn't show that they're right.", "quantities": [{"quantity": "the thermal resistivity that 1e20 defects per cm³ add at 300 K, in m K/kW", "methods_and_checks": ["Each value is from VASP's force constants in that method, our T-matrix for one defect, and phono3py's Boltzmann equation, with our own sum over the three lowest branches. HSE06 and PBEsol take part of their force constants from r²SCAN, so the three aren't independent. Scattering by free carriers is left out, and for dopants that give them the measured added resistivity is typically four times r²SCAN's. For other impurities r²SCAN's is typically off by a factor of 1.6, either way. Both missed our pass mark of 1.5. Defects nearly always lower the conductivity, so the tally of signs says little here."], "members": [{"member": "BP", "r²SCAN": 7.11, "HSE06": 6.8, "PBEsol": 7.15}, {"member": "cubic BN", "r²SCAN": 2.32, "HSE06": 2.16, "PBEsol": 2.18}, {"member": "BAs", "r²SCAN": 10.1, "HSE06": 9.94, "PBEsol": 10.2}], "agreement": {"all methods": {"on_each_member's_sign": {"agree": 3, "disagree": 0}, "on_each_pair's_order": {"agree": 3, "disagree": 0}}, "HSE06 against r²SCAN": {"on_each_member's_sign": {"agree": 3, "disagree": 0}, "on_each_pair's_order": {"agree": 3, "disagree": 0}, "mean_difference": -0.21, "mean_absolute_difference_as_percent_of_the_mean_size": 3.2, "mean_absolute_difference_in_changes_between_members_as_percent_of_their_mean_size": 1.9}, "PBEsol against r²SCAN": {"on_each_member's_sign": {"agree": 3, "disagree": 0}, "on_each_pair's_order": {"agree": 3, "disagree": 0}, "mean_difference": 0.0, "mean_absolute_difference_as_percent_of_the_mean_size": 1.4, "mean_absolute_difference_in_changes_between_members_as_percent_of_their_mean_size": 3.1}}}, {"quantity": "the fall in the conductivity, as a mean over directions, at 300 K with 1e20 defects per cm³, in per cent", "methods_and_checks": ["Each value is from VASP's force constants in that method, our T-matrix for one defect, and phono3py's Boltzmann equation, with our own sum over the three lowest branches. HSE06 and PBEsol take part of their force constants from r²SCAN, so the three aren't independent. Scattering by free carriers is left out, and for dopants that give them the measured added resistivity is typically four times r²SCAN's. For other impurities r²SCAN's is typically off by a factor of 1.6, either way. Both missed our pass mark of 1.5. Defects nearly always lower the conductivity, so the tally of signs says little here."], "members": [{"member": "BP", "r²SCAN": 76.3, "HSE06": 77.7, "PBEsol": 77.3}, {"member": "cubic BN", "r²SCAN": 64.7, "HSE06": 65.5, "PBEsol": 64.8}, {"member": "BAs", "r²SCAN": 93.6, "HSE06": 94.1, "PBEsol": 92.7}], "agreement": {"margin": 1.0, "all methods": {"on_each_member's_sign": {"agree": 3, "disagree": 0}, "on_each_pair's_order": {"agree": 3, "disagree": 0}}, "HSE06 against r²SCAN": {"on_each_member's_sign": {"agree": 3, "disagree": 0}, "on_each_pair's_order": {"agree": 3, "disagree": 0}, "mean_difference": 0.9, "mean_absolute_difference_as_percent_of_the_mean_size": 1.2, "mean_absolute_difference_in_changes_between_members_as_percent_of_their_mean_size": 3.1}, "PBEsol against r²SCAN": {"on_each_member's_sign": {"agree": 3, "disagree": 0}, "on_each_pair's_order": {"agree": 3, "disagree": 0}, "mean_difference": 0.0667, "mean_absolute_difference_as_percent_of_the_mean_size": 0.9, "mean_absolute_difference_in_changes_between_members_as_percent_of_their_mean_size": 6.6}}}, {"quantity": "the guest's mean stiffness against being moved alone, as a change in per cent from that of the atom that it replaces", "methods_and_checks": ["Each value is from VASP's force constants in that method, our T-matrix for one defect, and phono3py's Boltzmann equation, with our own sum over the three lowest branches. HSE06 and PBEsol take part of their force constants from r²SCAN, so the three aren't independent. Scattering by free carriers is left out, and for dopants that give them the measured added resistivity is typically four times r²SCAN's. For other impurities r²SCAN's is typically off by a factor of 1.6, either way. Both missed our pass mark of 1.5."], "members": [{"member": "BP", "r²SCAN": 36.0, "HSE06": 28.0, "PBEsol": 32.0}, {"member": "cubic BN", "r²SCAN": 33.0, "HSE06": 26.0, "PBEsol": 23.0}, {"member": "BAs", "r²SCAN": 41.0, "HSE06": 33.0, "PBEsol": 38.0}], "agreement": {"margin": 2.0, "all methods": {"on_each_member's_sign": {"agree": 3, "disagree": 0}, "on_each_pair's_order": {"agree": 2, "disagree": 0, "too_close_to_tell": 1}}, "HSE06 against r²SCAN": {"on_each_member's_sign": {"agree": 3, "disagree": 0}, "on_each_pair's_order": {"agree": 2, "disagree": 0, "too_close_to_tell": 1}, "mean_difference": -7.67, "mean_absolute_difference_as_percent_of_the_mean_size": 20.9, "mean_absolute_difference_in_changes_between_members_as_percent_of_their_mean_size": 12.5}, "PBEsol against r²SCAN": {"on_each_member's_sign": {"agree": 3, "disagree": 0}, "on_each_pair's_order": {"agree": 3, "disagree": 0}, "mean_difference": -5.67, "mean_absolute_difference_as_percent_of_the_mean_size": 15.5, "mean_absolute_difference_in_changes_between_members_as_percent_of_their_mean_size": 87.5}}}]}